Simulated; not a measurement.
{"formula": "Ca2AgIn", "space_group": "Pmma", "property": "Bader charges", "method": {"name": "r²SCAN, with Bader's analysis of the density", "program": "our DFT code", "known_error": "In our tests on over 100 crystals, our DFT code's and VASP's mean charges of an element differed by 0.01 e in the median, and by about 0.3 e at most, in perchlorates, where our DFT code's match a calculation with all the electrons."}, "notes": ["A Bader charge is not an oxidation state: in a salt it's usually smaller, and in an alloy it also counts how the atoms share the space.", "Our own script averages the atoms' charges, and gives any maximum of the density on a bond between two like atoms of a non-metal or metalloid to those atoms.", "Electrons between the atoms, as in an electride, count as an atom's unless the density has a maximum there."], "structure": {"cell": {"a": 5.318, "b": 3.761, "c": 10.65}, "sites": [["Ca", "2e", 0.25, 0, 0.1213], ["Ca", "2e", 0.25, 0, 0.6398], ["Ag", "2f", 0.25, 0.5, 0.8808], ["In", "2f", 0.25, 0.5, 0.3844]], "relaxed_in": "r²SCAN", "starting_structure": "a calculated one from the Alexandria database"}, "values": {"mean_charges_e": {"Ca": 1.32, "Ag": -1.35, "In": -1.29}, "mean_basin_volumes_Å3": {"Ca": 15.4, "Ag": 36.1, "In": 39.7}}, "ground_state": {"method": "r²SCAN", "program": "our DFT code", "energy_above_hull_meV_per_atom": 19, "magnetic_order": "none"}, "run_times": {"this_property": ["Our DFT code, r²SCAN single point with Bader charges (8 atoms, 420 k-points): 26 s on 4 vCPUs (AMD EPYC)."]}}